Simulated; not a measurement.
{"step": "a step that breaks Ga53–O124 and O137–H250 and forms O124–H250, which the search gave in place of O–H → H on another O, sought towards the channel's middle, in a cell of charge +1", "site": "one of the stack's own O atoms", "place": "1.4 Å into the amorphous SiO₂ from interface 1, β-Ga₂O₃(-201) under amorphous SiO₂", "stack": "amorphous SiO₂ on β-Ga₂O₃(-201)", "model": "The clean cell has 249 atoms and is 10.6 × 10.6 Å in the plane. It repeats 14 Å of β-Ga₂O₃ and 13 Å of amorphous SiO₂, with no vacuum. The periodic stack has 14 Å of β-Ga₂O₃(-201), at its own lattice, and 13 Å of amorphous SiO₂, with two abrupt interfaces and no hydrogen. The glass was melted and quenched between the crystal's faces, with springs to keep the crystal whole, on the learned potential NEP89, and then annealed on the learned potential PET-MAD, while a restraint kept the layers from polarising along the normal. This one was chosen from 8 that r²SCAN relaxed, by their energies, gaps, built-in fields and odd coordinations. r²SCAN aged it by keeping whichever of 210 local disturbances lowered it, and relaxed its atoms and its period. In r²SCAN its highest filled orbital is a tail state, mostly on one O atom. It is one model of many possible local structures. In HSE06 the clean stack has filled states on O up to 0.4 eV over the crystal's valence edge, which can take a hole from a defect.", "method": "Plane-wave PAW DFT in our DFT code, with waves that fade out about a cutoff of 510 eV and end at 561, the one k-point (¼, ¼, ¼) and 0.01 eV of Gaussian smearing. A model of springs sketched routes for this step, with its possible partners and the sides from which they meet. PET-MAD and another learned potential followed those, and proposed 5 routes. The meta-GGA r²SCAN took a single point at each one's top, and relaxed the ends of each, with all atoms free in a fixed lattice. It ran a climbing-image nudged elastic band of five inner images on 1 of them. The screened hybrid HSE06 then relaxed that route's ends and band again. The values in the double range-separated hybrid HISS are single points on HSE06's structures. A charge's periodic images are removed by this study's own solution of Komsa and Pasquarello's model for layered dielectrics. A band edge is the bulk's in the same functional, lined up by the potential in its layer. Every functional's start, top and end were solved with a search for lower electronic states. This is one step at one site of one model, and another mechanism can be lower. The energies have no vibrations, tunnelling or temperature.", "known_errors": "Against 10 measured activation energies of H₂'s reaction with dangling bonds and of the H's loss, with zero-point terms, HSE06 was 0.35 eV off on average (16% of their size). That missed our marks, but beat predicting no change between like cases. The others' mean misses were: HISS 0.36 eV (17%), r²SCAN 0.39 eV (18%). At the Si and Ge of a channel, its barriers counted from H₂ in the gas were on average 0.33 eV too low (21%), and its energies to free an H atom 0.48 eV too high (18%). Some of the measured barriers count from H₂ dissolved in the oxide, which could move that first error by 0.1 eV (6%) either way. Those are all in Si, SiGe, SiC or SiO₂, and no other material's, passivant's or step's energy was checked. In 162 cases drawn at random, a wider search from another seed found a top over 0.1 eV lower in r²SCAN for 11, by up to 1.05 eV (65% of its barrier). In 124 cases, VASP's r²SCAN barrier on the same structures differed by 0.01 eV on average (0.9%).", "notes": ["The path was begun for the named step, so a more direct one between these ends can be much lower.", "In HSE06 and r²SCAN the step between the relaxed ends differs from its name, as O137–H250 also breaks and O189–H250 is parted at both ends.", "In r²SCAN another route's end, with the products placed otherwise, lies 1.28 eV under this one's, so the barrier from there is that much higher.", "The two paths differ in whether Ga46–O124 changes, so some of the functionals' spread may come from that."], "conventions": "The reaction energy is the end's less the start's. Each is this route's own local minimum, with the reactants or the products side by side, and their lowest form can lie well under it. Atoms keep their numbers in the clean stack, but for added ones and the site's own H, which follow those, and z runs across the layers. Each near atom is given in one periodic image, so a bond may cross the cell's edge. An IAO charge is an atom's charge in our DFT code's intrinsic atomic orbitals. This thin cell's gap is wider than the bulk's, so it can hold a carrier on atoms that it would leave in a thick layer.", "bonds_in_HSE06": {"broken": ["Ga53–O124", "O137–H250"], "formed": ["O124–H250"]}, "barrier_eV": {"HSE06": 0.65, "HISS": 0.69, "r²SCAN": 0.67}, "reverse_barrier_eV": {"HSE06": 0.14, "HISS": 0.21, "r²SCAN": 0.11}, "reaction_energy_eV": {"HSE06": 0.51, "HISS": 0.48, "r²SCAN": 0.56}, "agreement_of_the_functionals": {"spread_of_the_barrier": "0.04 eV, or 6% of HSE06's barrier", "all_give_the_reaction_energy_one_sign": true}, "paths": {"HSE06": {"distance_along_it_angstrom": [0.0, 0.38, 0.79, 1.15, 1.53, 1.85, 2.19], "uncorrected_energy_eV": [0.0, 0.02, 0.17, 0.39, 0.68, 0.56, 0.53], "lengths_angstrom": {"Ga53–O124": [2.25, 2.29, 2.37, 2.43, 2.46, 2.53, 2.58], "O124–H250": [2.37, 2.28, 1.96, 1.64, 1.21, 1.02, 1.0], "O137–H250": [0.97, 0.97, 0.97, 1.0, 1.24, 1.56, 1.69], "O189–H250": [1.86, 1.93, 2.17, 2.37, 2.42, 2.39, 2.38]}}, "r²SCAN": {"distance_along_it_angstrom": [0.0, 0.39, 0.73, 1.17, 1.54, 1.81, 2.13], "uncorrected_energy_eV": [0.0, 0.03, 0.14, 0.42, 0.69, 0.61, 0.58], "lengths_angstrom": {"Ga46–O124": [2.29, 2.37, 2.52, 2.72, 2.9, 2.91, 2.88], "Ga53–O124": [2.25, 2.29, 2.36, 2.44, 2.47, 2.53, 2.58], "O124–H250": [2.38, 2.29, 2.02, 1.62, 1.2, 1.03, 1.01], "O137–H250": [0.98, 0.97, 0.97, 1.01, 1.26, 1.54, 1.66], "O189–H250": [1.86, 1.94, 2.13, 2.37, 2.42, 2.39, 2.38]}}}, "hydrogen's_vibrations_in_r²SCAN": {"moving_atoms_with_all_others_held": ["H250"], "harmonic_modes_per_cm": {"start": [833, 1022, 3409], "top": ["713i", 1288, 1582], "end": [769, 1351, 2865]}, "zero_point_energy_to_add_eV": {"barrier": {"H": -0.148, "D": -0.105}, "reverse_barrier": {"H": -0.131, "D": -0.093}, "reaction_energy": {"H": -0.017, "D": -0.012}}}, "rates": {"about": "Estimates as (kT/h) exp(−barrier/kT), with any zero-point term above, and with no entropy or tunnelling. They are for atoms that already lie as at that end, so the supply of a reactant isn't in them. A barrier under 0.15 eV has none, nor has a path with no top between its ends, or an end that is held or that lies over a dip. The isotope ratio is from the harmonic partition functions of the modes above. An error of 0.1 eV is a factor of 18 at 125 °C, and of 6 at 400 °C.", "forward at 125 °C": {"log10_per_second": {"HSE06": 6.6, "HISS": 6.1, "r²SCAN": 6.3}, "spread_in_decades": 0.5, "rate_over_that_with_D_for_every_moving_H": 3.9}, "forward at 400 °C": {"log10_per_second": {"HSE06": 9.4, "HISS": 9.1, "r²SCAN": 9.2}, "spread_in_decades": 0.3, "rate_over_that_with_D_for_every_moving_H": 2.4}}, "electrons_in_HSE06": {"gap of β-Ga₂O₃, eV": 4.19, "start": {"iao_charges": {"H250": 0.39, "O124": -0.84, "O189": -0.9}}, "top": {"iao_charges": {"H250": 0.38, "O124": -0.83, "O189": -0.91}}, "end": {"iao_charges": {"H250": 0.39, "O124": -0.79, "O189": -0.91}}}, "ends_in_HSE06": {"start": [{"atom": "H250", "bonds_angstrom": {"O137": 0.974}}, {"atom": "O124", "bonds_angstrom": {"Si165": 1.661, "Ga47": 2.222, "Ga53": 2.25}, "bond_angles_degrees": [90.4, 127.5, 128.7]}, {"atom": "O189", "bonds_angstrom": {"Si174": 1.63, "Si165": 1.664}, "bond_angles_degrees": [161.7]}], "end": [{"atom": "H250", "bonds_angstrom": {"O124": 0.995}}, {"atom": "O124", "bonds_angstrom": {"H250": 0.995, "Si165": 1.674}, "bond_angles_degrees": [104.0]}, {"atom": "O189", "bonds_angstrom": {"Si174": 1.607, "Si165": 1.621}, "bond_angles_degrees": [177.3]}]}, "near_atoms_in_HSE06_angstrom": {"start": {"H250": [-0.73, 0.09, 0.35], "O124": [1.56, -0.24, -0.2], "O137": [-1.18, 0.53, -0.39], "Ga53": [0.47, 1.05, -1.68], "Si165": [1.61, -0.06, 1.45], "O189": [0.05, 0.05, 2.04], "O125": [-0.63, -2.28, -0.6], "Ga54": [-1.84, -1.17, -1.51], "O116": [0.18, -0.64, -2.54], "Ga47": [1.06, -2.05, -1.38], "O138": [1.02, 2.56, -0.76], "Ga59": [-2.37, 1.94, 0.36], "O235": [2.39, 1.33, 1.78], "Si174": [-1.21, 0.17, 3.06], "O220": [-2.26, 1.25, 2.33], "O227": [2.24, -1.37, 2.16], "O144": [2.12, -3.15, -0.04], "Ga46": [3.45, 0.24, -1.43], "O102": [2.94, -1.59, -2.12], "O222": [-2.16, -1.12, 3.05], "O142": [4.33, -0.79, -0.05], "O206": [-0.84, 0.64, 4.55]}, "top, those over 0.1 Å from the start": {"H250": [0.0, 0.0, 0.0], "O124": [1.17, -0.29, 0.07], "O137": [-1.05, 0.48, -0.45], "Ga53": [0.41, 1.12, -1.8], "Si165": [1.54, -0.07, 1.66], "O189": [0.11, 0.07, 2.42], "Ga54": [-1.84, -1.13, -1.42], "Ga59": [-2.23, 1.79, 0.32], "Si174": [-1.29, 0.16, 3.19], "Ga46": [3.55, 0.27, -1.55], "O206": [-1.09, 0.64, 4.72]}, "end, those over 0.1 Å from the start": {"H250": [0.27, -0.24, 0.11], "O124": [1.26, -0.31, 0.16], "O137": [-1.12, 0.5, -0.53], "Ga53": [0.31, 1.12, -1.76], "Si165": [1.6, -0.05, 1.78], "O189": [0.14, 0.08, 2.46], "Ga54": [-1.86, -1.11, -1.41], "O116": [0.28, -0.63, -2.56], "Ga47": [1.04, -2.13, -1.5], "Ga59": [-2.27, 1.77, 0.25], "O235": [2.45, 1.33, 1.86], "Si174": [-1.29, 0.17, 3.2], "O227": [2.33, -1.38, 2.31], "Ga46": [3.53, 0.26, -1.56], "O206": [-1.1, 0.65, 4.73]}}, "other_routes_in_r²SCAN": ["Its start relaxed to the end's bonds, or most of the way.", "Its start relaxed to the end's bonds, or most of the way."], "run_times": ["r²SCAN relaxation in our DFT code (249 atoms): 51 s on 16 vCPUs (AMD EPYC).", "r²SCAN single point with a search for lower states in our DFT code, 4 runs (249 to 250 atoms): 101 to 269 s each on 16 vCPUs (AMD EPYC, AMD EPYC 9755).", "sketches of the reaction's routes from a model of springs: 3 s on 2 vCPUs (Intel Xeon).", "searches for saddles and their ends with a learned potential, and not DFT (250 atoms): 12 s on one shared H100.", "r²SCAN single point in our DFT code, 5 runs (250 atoms): 52 to 178 s each on 16 vCPUs (AMD EPYC, Intel Xeon).", "r²SCAN relaxation of a reaction's end in our DFT code, 10 runs (250 atoms): 103 to 300 s each on 16 vCPUs (AMD EPYC, AMD EPYC 9755, Intel Xeon).", "search of the reaction's routes with the learned potential PET-MAD (250 atoms): 933 s on 16 vCPUs (AMD EPYC).", "r²SCAN elastic band in our DFT code (250 atoms): 633 s on 16 vCPUs (AMD EPYC).", "HSE06 relaxation in our DFT code (249 atoms): 293 s on 16 vCPUs (AMD EPYC).", "HSE06 single point with a search for lower states in our DFT code (249 atoms): 37 s on one H200.", "HSE06 relaxation of a reaction's end in our DFT code, 2 runs (250 atoms): 446 to 568 s each on 16 vCPUs (AMD EPYC 9755).", "HSE06 elastic band in our DFT code (250 atoms): 1,736 s on 32 vCPUs (AMD EPYC).", "HSE06 single point with a search for lower states in our DFT code, 3 runs (250 atoms): 553 to 776 s each on 32 vCPUs (AMD EPYC).", "HISS single point with a search for lower states in our DFT code, 3 runs (250 atoms): 883 to 1,541 s each on 32 vCPUs (AMD EPYC, Intel Xeon).", "HISS single point with a search for lower states in our DFT code (249 atoms): 61 s on one H100.", "r²SCAN displacements of hydrogen in our DFT code, 3 runs (250 atoms): 282 to 806 s each on 16 vCPUs (Intel Xeon)."]}